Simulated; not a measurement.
{"formula": "Y8MgS4", "space_group": "I4/m", "property": "orbital make-up of the electronic states", "method": {"name": "r²SCAN+rVV10, with Löwdin's projections of the states", "program": "our DFT code", "known_error": "In our tests on 61 crystals, our DFT code and VASP agreed within 0.05 eV on a centre and 1 point on a share nine times in ten, but another choice of orbitals often changes a share by 10 to 60% of itself, and typically moves a centre by 0.1 eV, or by 0.3 for an early metal's d and 0.7 for a metal's p."}, "notes": ["Our DFT code projects the states on free atoms' orbitals, made orthogonal by Löwdin's method, and our own script averages over energy, so counts and shares are approximate.", "A shell's centre is the mean energy of the middle 80% of its filled states, over all its element's atoms, and its marks are the means around their 10% and 90% points. Its count includes its share of the bonds, so a formally empty shell has one too.", "Energies are from the Fermi level, and states are counted down to −17 eV. A shell may have gaps between its marks, so its centre is a mean and needn't be a level. Weight in a distant band can pull a mark far out, and the centre too.", "Densities of states are of both spins, and are converged to about 5%, except beside narrow peaks and in dips. Those at the Fermi level are averaged over about 0.1 eV, so beside a steep edge they take in its tail.", "The rest of the states lies in shells that aren't named, such as most elements' outer s, or in no orbital, as between the atoms. Most metals' empty p shells aren't projected on, so their neighbours' counts and shares take in part of that weight.", "The d shell of Y is wide enough to take in part of the neighbours' states, so its weight in the filled states and at the Fermi level can be too high."], "structure": {"cell": {"a": 13.128, "c": 3.866}, "sites": [["Y", "8h", 0.0449, 0.3408, 0], ["Y", "8h", 0.3337, 0.3704, 0], ["Mg", "2a", 0, 0, 0], ["S", "8h", 0.1579, 0.689, 0]], "relaxed_in": "r²SCAN+rVV10", "starting_structure": "a calculated one from the Alexandria database"}, "values": {"filled_shells": {"Y 4d": {"electrons_per_atom": 2.1, "centre_eV": -1.93, "lower_mark_eV": null, "upper_mark_eV": -0.2}, "S 3p": {"electrons_per_atom": 4.6, "centre_eV": -5.02, "lower_mark_eV": -5.9, "upper_mark_eV": -4.0}}, "states_at_the_fermi_level_per_eV_per_atom": 0.61, "mean_states_per_eV_per_atom_in_ranges_from_the_fermi_level": {"−1.5 to 0 eV": 0.75, "−0.3 to 0 eV": 0.92, "0 to 0.3 eV": 0.46, "0 to 1.5 eV": 0.6}, "shares_at_the_fermi_level_percent": {"Y 4d": 82, "S 3p": 3, "the rest": 15}, "states_at_the_fermi_level_per_eV_per_atom_of_its_element": {"Y 4d": 0.81, "S 3p": 0.062}}, "ground_state": {"method": "r²SCAN+rVV10", "program": "our DFT code", "energy_above_hull_meV_per_atom": 55, "magnetic_order": "none"}, "notes_on_the_results": {"notes": ["Part of Y 4d lies far down, among the s bands, which pull its lower mark down to −7.6 eV, so that isn't given as a value.", "Within 1.5 eV of the Fermi level the density of states, per eV and atom and averaged over about 0.1 eV, is highest (1.13) at −0.30 eV. It stays above half of that from −1.18 to +0.03 eV. Within 1.5 eV of the Fermi level it is lowest (0.21) at the lower end of that range."]}, "run_times": {"this_property": ["Our DFT code, r²SCAN+rVV10 single point with density of states (13 atoms, 10×10×10 k-mesh, 18×18×18 k-mesh for the density of states): 2.1 min on 16 vCPUs (AMD EPYC)."]}}